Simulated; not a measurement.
{"formula": "MgNb2O6", "space_group": "P4_2/mnm", "property": "dielectric response", "method": {"name": "r²SCAN perturbation theory, at 0 K", "program": "dft", "known_error": "In our tests against measurements, in r²SCAN, electronic permittivities over 5, in transition metals' compounds, were typically 16% too high (12 crystals)."}, "notes": ["The indices and the reflectance, at normal incidence, hold well below the gap and above the vibrations, and the polarisability is by Clausius and Mossotti's relation. A single permittivity is a mean over directions, and the single index and the reflectance follow from the mean electronic permittivity. The principal indices are listed lowest first, and the birefringence is their spread.", "Tensors have x along a and y in the plane of a and b, and a Born tensor is that of the atom at its site's listed position, with a row for each direction of the field. An element's sites are numbered in the structure's order.", "The listed frequencies are harmonic, at Γ and transverse, with each degenerate set given once, and a negative one is imaginary. Stability away from Γ wasn't calculated.", "The remaining notes are on the crystal's structure and ground state.", "The gap in r²SCAN is typically 20 to 30% too narrow, by our tests."], "values": {"static_permittivity": null, "electronic_permittivity": 5.4, "ionic_permittivity": null, "refractive_index": 2.32, "principal_refractive_indices": [2.287, 2.287, 2.394], "birefringence": 0.106, "reflectance_below_the_gap": 0.159, "electronic_polarisability_Å3_per_formula_unit": 14.6, "static_permittivity_tensor": null, "electronic_permittivity_tensor": [[5.23, 0, 0], [0, 5.23, 0], [0, 0, 5.73]], "born_charges_e": [{"site": "Mg", "mean": 2.4, "tensor": [[2.34, 0.27, 0], [0.27, 2.34, 0], [0, 0, 2.51]]}, {"site": "Nb", "mean": 7.61, "tensor": [[7.28, 0.85, 0], [0.85, 7.28, 0], [0, 0, 8.28]]}, {"site": "O1", "mean": -2.71, "tensor": [[-1.85, -0.56, 0], [-0.56, -1.85, 0], [0, 0, -4.44]]}, {"site": "O2", "mean": -3.05, "tensor": [[-3.3, -1.95, 1.1], [-1.95, -3.3, 1.1], [0.94, 0.94, -2.55]]}], "infrared_active_frequencies_cm-1": [167, 178, 237, 283, 303, 331, 379, 439, 497, 534, 553, 832], "permittivity_that_each_adds": null, "other_optical_frequencies_cm-1": [-110, 133, 156, 189, 200, 207, 255, 271, 320, 323, 367, 394, 398, 421, 425, 427, 463, 510, 538, 561, 578, 684, 701, 722, 864], "highest_polar_longitudinal_frequency_cm-1": 857}, "measured": ["Measured on MgNb2O6 (Pbcn): highest zone-centre phonon 906.8 cm⁻¹ (powder, doped, Raman)."], "structure": {"cell": {"a": 4.728, "c": 9.184}, "sites": [["Mg", "2a", 0, 0, 0], ["Nb", "4e", 0, 0, 0.3322], ["O", "4f", 0.3107, 0.3107, 0], ["O", "8j", 0.298, 0.298, 0.3247]], "relaxed_in": "r²SCAN", "starting_structure": "a guess, made by putting other elements into another crystal's structure, and relaxing or resizing it with learned potentials"}, "ground_state": {"method": "r²SCAN", "program": "dft", "energy_above_hull_meV_per_atom": 36, "magnetic_order": "none"}, "notes_on_the_results": {"notes": ["The static permittivity is too unsure to count as a result. A vibration at Γ is imaginary, at 110i cm⁻¹, so in r²SCAN the crystal would distort, unless zero-point motion or heat holds it. The ions' response holds only at a minimum. Moving the atoms along the vibration at 110i cm⁻¹ would lower the space group to P2_1/c or C2/m, or further, depending on how its components are combined. As calculated, the static permittivity would be 67.0 in the plane of a and b and 56.6 along c, with a mean of 63.5.", "The lowest optical vibration's kinetic energy is 97% Nb, and the highest one's 96% O.", "The structure's symmetry forbids piezoelectricity.", "The remaining notes are on the crystal's structure and ground state.", "The crystal lies 36 meV per atom above another structure of this formula, a measured one (COD 9012222) in space group Pbcn."]}, "run_times": {"this_property": ["r²SCAN DFPT Γ-point phonons, permittivity and Born charges with their ground state (18 atoms, 64 k-points, further k-points of its own for the field's response): 49 s on 16 vCPUs (AMD EPYC)."]}}